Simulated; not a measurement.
{"formula": "PbPdP2O7", "space_group": "Pnma", "property": "band gap under pressure", "method": {"name": "r²SCAN, from cells of slightly less and more volume with the shape and atoms relaxed, at 0 K", "program": "dft", "known_error": "In our tests of r²SCAN on nine mostly stiff crystals without moments, the gap's dE/d ln V was on average 1.0 eV from the measured one and its dE/dP 7 meV per GPa, though a soft crystal's error per GPa can be many times that."}, "notes": ["The slopes leave out spin–orbit coupling, which can change them."], "caution": "The crystal's structure or ground state is in some doubt; see the notes after the results.", "values": {"gap_slope_with_pressure_meV_per_GPa": null, "gap_slope_with_log_volume_eV": null, "least_direct_gap_slope_with_log_volume_eV": null, "hydrostatic_bulk_modulus_GPa": null}, "structure": {"cell": {"a": 13.504, "b": 5.989, "c": 7.402}, "sites": [["Pb", "4c", 0.2425, 0.25, 0.2589], ["Pd", "4a", 0, 0, 0], ["P", "4c", 0.1224, 0.25, 0.715], ["P", "4c", 0.4117, 0.25, 0.823], ["O", "4c", 0.023, 0.25, 0.5956], ["O", "4c", 0.2095, 0.25, 0.5915], ["O", "4c", 0.3387, 0.25, 0.9726], ["O", "8d", 0.0949, 0.5351, 0.2083], ["O", "8d", 0.1192, 0.0375, 0.8341]], "relaxed_in": "r²SCAN", "starting_structure": "a calculated one from the Materials Project"}, "ground_state": {"method": "r²SCAN", "program": "dft", "energy_above_hull_meV_per_atom": 0, "band_gap_eV": 0.94, "band_gap_with_spin_orbit_eV": 0.92, "magnetic_order": "none"}, "notes_on_the_results": {"notes": ["Under pressure the structure rearranges, with atoms moving by up to 0.15 Å, so the numbers that follow may be far off, and don't count as results. With 2% less and more volume (steps of 0.02 in ln V), and the shape and atoms relaxed, the pressure changes by +0.99 and −0.88 GPa, which is a bulk modulus of 46.7 GPa. Each 1% of volume changes a by 0.11%, b by 0.46% and c by 0.43%. The r²SCAN gap changes by −38 meV when squeezed and by +37 meV when stretched, so dE/d ln V is 1.88 eV and dE/dP is −40.4 meV per GPa. The least direct gap changes by −36 meV when squeezed and by +35 meV when stretched, so its dE/d ln V is 1.78 eV and its dE/dP is −38.1 meV per GPa.", "The remaining notes are on the crystal's structure and ground state.", "In our tests on compounds of Rh, Ir, Pd, Pt or Au with oxygen or a halogen, so narrow a gap in r²SCAN was typically 45 to 65% narrower than HSE06's, which may itself be too wide."]}, "run_times": {"this_property": ["r²SCAN relaxation in a fixed cell, 8 runs (44 atoms, 64 k-points): from 56 s to 2.6 min (both of those: 6 steps) on 16 vCPUs (Intel Xeon), summing to 11 min.", "r²SCAN single point with band energies, 3 runs (44 atoms, bands at 34 k-points): from 19 s (48 k-points) to 51 s (18 k-points) on 16 vCPUs (Intel Xeon), summing to 1.8 min.", "Together these used 3.4 vCPU-hours."]}}